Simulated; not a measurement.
{"subject": "Segregation of Ta to the coincidence interface of Ir(111) with Ti-terminated TiN(111)", "series": ["Guests at the coincidence interface of Ir(111) with Ti-terminated TiN(111), in which the guest changes", "Ta at the interfaces of Ir (fcc), in which the other material or the faces that meet changes"], "method": "Plane-wave PAW r²SCAN, at a cutoff of 570 eV, with no spin–orbit coupling, zero-point energy or entropy. The periodic cell has 187 sites and one guest for every 1.02 nm² of the interface, 10.9 Å from its images. Its size is fixed, and its second interface, whose atoms are held, is 13.4 Å away across the Ir. The learned potential PET-MAD proposed forms at the interface from 27 starts. r²SCAN relaxed 7 of those forms, mostly the likeliest to be lowest. The perfect crystal, in a cell of 108 sites, was searched likewise. The starts had the guest both on sites and in holes, and an atom that it replaces goes to the perfect crystal. A guest beside a vacancy wasn't tried, and a large one may lie lower there. Nor was it tried on the sites of the TiN or inside that, where it may lie lower. Relaxations ran to 0.015 eV/Å, looser than the program's default, on 4 k-points with a Gaussian smearing of 0.25 eV. Each energy is a single point on 25 k-points, at a smearing of 0.15 eV, with a search for lower electronic states, extrapolated to no smearing. In those the program solves a few k-points and interpolates to the rest, which isn't its default, and the search's trials take a coarser mesh. The other cells' meshes are about as dense. The other methods are such single points on r²SCAN's lowest structures, scaled to their own volume of Ir: PBEsol (480 eV, lengths × 0.9959) and RPBE (480 eV, lengths × 1.011). Neighbours are an element's atoms up to 1.25 times as far as its nearest. A segregation energy is a form's energy less that of the guest's lowest form in the perfect crystal, so a negative one means that the interface binds it. Whether the guest would dissolve or precipitate isn't tested.", "known_errors": "In our tests on 6 cases at interfaces, twice the area moved the lowest segregation energy by 0.04 eV on average (8% of the mean size, and at most 0.11 eV), and the change in the work of separation by 0.07 eV on average (8% of the mean size, and at most 0.18 eV). Harder searches on other potentials found a form over 0.05 eV lower, in the bulk or at the interface, in none of 20 random cases, and on the faces in 4 of 20. None of those tests had a compound wire or SiO2. ", "lab_check": "Too few measurements could be compared to pass or fail our segregation energies at interfaces. Against the only one, a loosely measured enthalpy at Al's interface with Al₂O₃, r²SCAN bound the guest too weakly, by 57% of the measured size.", "clean_interface": {"method": "r²SCAN", "surface_cells_of_wire_and_partner": [16, 13], "angle_between_their_shortest_lattice_vectors_deg": 13.9, "wire_strain_percent": 0, "partner_principal_strains_percent": [0.8, 0.8], "wire_thickness_A": 13.4, "partner_thickness_A": 9.4, "wire_atoms_in_a_full_layer": 16, "wire_atoms_added_at_the_interface": 0, "wires_outer_layers": [{"atoms": 16, "spacing_from_the_partners_first_layer_A": 2.2}], "pairs_across_the_interface": {"Ir-N": {"shortest_A": 3.36}, "Ir-Ti": {"shortest_A": 2.41, "within_3.61_A": {"pairs_per_nm2": 46.9, "mean_A": 2.88}}}, "work_of_separation_J_m2": 5.85, "work_of_parting_one_layer_within_the_wire_J_m2": 3.65, "found_by": "learned potentials' searches over translations and the number of the wire's atoms, with the lowest forms relaxed in r²SCAN. The orientation and termination were chosen, and the interface was kept sharp."}, "in_the_perfect_crystal": [{"form": "in place of Ir", "r²SCAN": {"site_without_the_guest": {"neighbours": "12 Ir at a mean 2.72 Å", "Voronoi_volume_A3": 14.2}, "guest_to_neighbours_A": {"Ir": [2.72, 2.72, 2.72, 2.72, 2.72, 2.72, 2.72, 2.72, 2.72, 2.72, 2.72, 2.72]}, "guest_Voronoi_volume_A3": 14.2, "largest_move_of_the_host_A": 0.03, "guest_Bader_charge_e": 1.77, "guest_Hirshfeld_moment_muB": 0.0}, "PBEsol": {"guest_Hirshfeld_moment_muB": 0.0}, "RPBE": {"guest_Hirshfeld_moment_muB": 0.0}}], "at_the_interface": [{"form": "in place of Ir, 3.4 Å from the plane", "such_places_per_nm2": 2.93, "r²SCAN": {"site_without_the_guest": {"neighbours": "12 Ir at a mean 2.73 Å", "Voronoi_volume_A3": 14.3}, "guest_to_neighbours_A": {"Ir": [2.7, 2.7, 2.71, 2.71, 2.73, 2.73, 2.73, 2.74, 2.75, 2.75, 2.77, 2.78]}, "guest_Voronoi_volume_A3": 14.4, "largest_move_of_the_host_A": 0.03, "guest_Bader_charge_e": 1.75, "guest_Hirshfeld_moment_muB": 0.0, "segregation_energy_eV": 0.2}, "PBEsol": {"guest_Hirshfeld_moment_muB": 0.0}, "RPBE": {"guest_Hirshfeld_moment_muB": 0.0}}, {"form": "in place of Ir, 3.4 Å from the plane", "such_places_per_nm2": 2.93, "r²SCAN": {"site_without_the_guest": {"neighbours": "12 Ir at a mean 2.73 Å", "Voronoi_volume_A3": 14.4}, "guest_to_neighbours_A": {"Ir": [2.7, 2.7, 2.71, 2.72, 2.73, 2.74, 2.75, 2.76, 2.76, 2.77, 2.77, 2.78]}, "guest_Voronoi_volume_A3": 14.5, "largest_move_of_the_host_A": 0.05, "guest_Bader_charge_e": 1.75, "guest_Hirshfeld_moment_muB": 0.0, "segregation_energy_eV": 0.21}}, {"form": "in place of Ir, 3.4 Å from the plane", "such_places_per_nm2": 2.93, "r²SCAN": {"site_without_the_guest": {"neighbours": "12 Ir at a mean 2.74 Å", "Voronoi_volume_A3": 14.5}, "guest_to_neighbours_A": {"Ir": [2.69, 2.71, 2.72, 2.72, 2.74, 2.75, 2.75, 2.75, 2.76, 2.76, 2.77, 2.79]}, "guest_Voronoi_volume_A3": 14.6, "largest_move_of_the_host_A": 0.04, "guest_Bader_charge_e": 1.75, "guest_Hirshfeld_moment_muB": 0.0, "segregation_energy_eV": 0.25}}, {"form": "in place of Ir, 3.4 Å from the plane", "such_places_per_nm2": 2.93, "r²SCAN": {"site_without_the_guest": {"neighbours": "12 Ir at a mean 2.72 Å", "Voronoi_volume_A3": 14.3}, "guest_to_neighbours_A": {"Ir": [2.67, 2.69, 2.71, 2.71, 2.72, 2.74, 2.74, 2.74, 2.75, 2.75, 2.75, 2.8]}, "guest_Voronoi_volume_A3": 14.4, "largest_move_of_the_host_A": 0.07, "guest_Bader_charge_e": 1.74, "guest_Hirshfeld_moment_muB": 0.0, "segregation_energy_eV": 0.3}}, {"form": "in place of Ir, 3.4 Å from the plane", "such_places_per_nm2": 2.93, "r²SCAN": {"site_without_the_guest": {"neighbours": "12 Ir at a mean 2.72 Å", "Voronoi_volume_A3": 14.3}, "guest_to_neighbours_A": {"Ir": [2.7, 2.7, 2.71, 2.71, 2.72, 2.72, 2.74, 2.74, 2.74, 2.75, 2.75, 2.76]}, "guest_Voronoi_volume_A3": 14.4, "largest_move_of_the_host_A": 0.05, "guest_Bader_charge_e": 1.74, "guest_Hirshfeld_moment_muB": 0.0, "segregation_energy_eV": 0.31}}, {"form": "in place of Ir, 3.4 Å from the plane (the tightest site)", "such_places_per_nm2": 0.98, "r²SCAN": {"site_without_the_guest": {"neighbours": "12 Ir at a mean 2.71 Å", "Voronoi_volume_A3": 14.0}, "guest_to_neighbours_A": {"Ir": [2.68, 2.69, 2.69, 2.71, 2.71, 2.71, 2.72, 2.73, 2.73, 2.75, 2.75, 2.75]}, "guest_Voronoi_volume_A3": 14.2, "largest_move_of_the_host_A": 0.05, "guest_Bader_charge_e": 1.74, "guest_Hirshfeld_moment_muB": 0.0, "segregation_energy_eV": 0.37}}, {"form": "in place of Ir, 1.1 Å from the plane (the roomiest site)", "such_places_per_nm2": 2.93, "r²SCAN": {"site_without_the_guest": {"neighbours": "2 Ti at a mean 2.67 Å, 9 Ir at a mean 2.74 Å and 3 N at a mean 3.92 Å", "Voronoi_volume_A3": 14.8}, "guest_to_neighbours_A": {"Ir": [2.63, 2.65, 2.67, 2.67, 2.67, 2.73, 2.76, 2.77, 2.8], "Ti": [2.75, 2.97, 3.38], "N": [3.62, 4.21, 4.33]}, "guest_Voronoi_volume_A3": 15.0, "largest_move_of_the_host_A": 0.11, "guest_Bader_charge_e": 1.3, "guest_Hirshfeld_moment_muB": 0.0, "segregation_energy_eV": 1.62}}], "lowest_form": {"segregation_energy_eV": {"r²SCAN": 0.2, "PBEsol": 0.13, "RPBE": 0.15}, "agreement": "The methods agree on the sign. In r²SCAN, PBEsol and RPBE the guest prefers the bulk. They span 0.07 eV, or 35% of the largest."}, "cohesion": {"method": "The cell is parted between its two materials by 13 Å of vacuum, with a dipole correction, and relaxed. The change in the work of separation is the guest's energy on the faces less that in its lowest form at the interface (Rice and Wang's measure), so a positive one strengthens it and a negative one embrittles it. This is ideal brittle parting, with no plasticity, and it matters only as far as the guest gathers there. r²SCAN relaxed 3 of the potential's forms on the faces. The two materials stay joined at the cell's second interface.", "lab_check": "This sort missed its lab check, of the sign of a guest's effect on adhesion. With the guest in the lowest form that counted on either face, r²SCAN (in some cases r²SCAN+rVV10) had the right sign in 12 of 13 cases where it lowers a measured adhesion, and in 6 of 11 where it raises one (3 of 11 before we found values on oxides' faces unsound, and stopped counting them). With the guest kept on the wire's face those were 9 of 13 and 9 of 11. Most of the measurements are loose, and a bare face can be far more reactive than a real one.", "doubts": ["Some of these results are doubtful; see the notes after them."], "with_the_guest_on_the_face_of_the_wire": {"form": "in place of Ir, 2.1 Å beneath the outermost plane of the face of Ir", "r²SCAN": {"site_without_the_guest": {"neighbours": "12 Ir at a mean 2.71 Å", "Voronoi_volume_A3": 14.0}, "guest_to_neighbours_A": {"Ir": [2.64, 2.64, 2.64, 2.71, 2.71, 2.71, 2.71, 2.71, 2.71, 2.77, 2.78, 2.78]}, "guest_Voronoi_volume_A3": 14.0, "largest_move_of_the_host_A": 0.05, "guest_Bader_charge_e": 1.8, "guest_Hirshfeld_moment_muB": 0.0, "change_in_work_function_eV": -0.05, "segregation_energy_eV": -0.28}, "PBEsol": {"guest_Hirshfeld_moment_muB": 0.0}, "RPBE": {"guest_Hirshfeld_moment_muB": 0.0}, "change_in_work_of_separation_eV_per_guest": {"r²SCAN": -0.48, "PBEsol": -0.39, "RPBE": -0.42}, "at_this_coverage": {"r²SCAN": {"J_m2": -0.08, "percent_of_the_clean_work": -1.3}}, "agreement": "The methods agree on the sign. In r²SCAN, PBEsol and RPBE it lowers the work of separation of the interface. They span 0.09 eV, or 19% of the largest."}, "with_the_guest_on_the_face_of_the_other_material": {"form": "added, 2.0 Å beyond the outermost plane of the face of TiN", "r²SCAN": {"guest_to_neighbours_A": {"Ti": [2.61, 2.61, 2.62], "N": [3.6, 3.6, 3.6]}, "largest_move_of_the_host_A": 0.08, "guest_Bader_charge_e": -0.74, "guest_Hirshfeld_moment_muB": 1.81, "change_in_work_function_eV": -0.57, "segregation_energy_eV": 4.51}, "PBEsol": {"guest_Hirshfeld_moment_muB": 1.54}, "RPBE": {"guest_Hirshfeld_moment_muB": 1.69}, "change_in_work_of_separation_eV_per_guest": {"r²SCAN": 4.31, "PBEsol": 4.48, "RPBE": 4.12}, "at_this_coverage": {"r²SCAN": {"J_m2": 0.67, "percent_of_the_clean_work": 11.5}}, "agreement": "The methods agree on the sign. In r²SCAN, PBEsol and RPBE it raises the work of this parting, which isn't the easiest. They span 0.36 eV, or 8% of the largest."}, "notes_on_the_results": {"doubts": ["In r²SCAN, PBEsol and RPBE, on the faces, the cell without the guest is magnetic, and the guest can change its moments.", "The clean Ir parts more easily within itself, so this isn't where the joint would break, and its own atoms may also gain by staying on the other face."]}}, "structure": {"about": "The lowest form at the interface, relaxed in r²SCAN, in Å, from the guest outwards. The interface is normal to z.", "cell": [[10.875, 0.0, 0.0], [-5.437, 9.418, 0.0], [5.437, -3.139, 22.777]], "atoms": "Ta 0.00 0.00 0.00; Ir 2.70 0.00 -0.05; Ir 1.32 2.36 -0.06; Ir -1.35 -2.34 -0.08; Ir -1.38 2.33 -0.06; Ir -1.32 -0.81 2.24; Ir 1.33 0.78 -2.25; Ir -2.73 -0.01 -0.04; Ir 1.38 -2.36 -0.08; Ir -1.37 0.77 -2.26; Ir -0.01 -1.56 -2.27; Ir -0.02 1.59 2.28; Ir 1.41 -0.83 2.24; Ir 0.04 -3.16 2.09; Ir 2.67 1.63 2.23; Ir -0.03 3.13 -2.26; Ir 2.71 -1.57 -2.27; Ir -2.78 1.52 2.23; Ir -2.74 -1.57 -2.27; Ti 0.33 -0.10 4.40; Ir -2.70 -3.07 2.21; Ir 4.01 2.37 -0.08; Ir -0.03 4.68 -0.04; Ir -1.44 3.87 2.23; Ir 4.05 0.78 -2.28; Ir -4.09 -2.34 -0.04; Ir 4.07 -2.38 -0.04; Ir 2.68 3.14 -2.28; Ir -4.12 2.31 -0.08; Ir 4.06 -0.83 2.27; Ir -2.74 3.11 -2.28; Ir -1.38 -3.92 -2.29; Ir 1.34 -3.93 -2.29; Ir 1.34 -0.79 -4.49; Ir -4.10 0.77 -2.28; Ir -0.02 1.56 -4.49; Ir 1.32 3.98 2.24; Ir -1.38 -0.78 -4.49; Ir 2.73 -3.22 2.21; Ir -4.12 -0.77 2.28; Ti -1.66 2.06 4.42; Ti -2.59 -0.85 4.42; Ti 1.24 2.71 4.42; Ti -0.57 -2.99 4.41; Ir 5.40 -0.01 -0.04; Ir -2.74 4.66 -0.07; Ir 2.69 1.56 -4.51; Ir -0.01 -3.15 -4.50; Ir -2.76 1.57 -4.52; Ti 2.47 -2.26 4.42; Ti 3.34 0.54 4.40; N -0.88 -1.33 5.59; N -0.02 1.56 5.62; N 2.05 -0.59 5.59; Ir -4.16 3.88 2.08; Ir 5.42 -1.57 -2.26; Ir 4.05 -3.94 -2.27; Ir 4.05 -0.80 -4.49; Ir -1.37 3.90 -4.49; Ir 1.33 3.91 -4.49; Ir -2.74 -3.13 -4.48; Ir 2.71 -3.16 -4.48; Ir -4.10 -0.79 -4.49; Ir -5.55 1.57 2.20; N -2.92 0.83 5.60; Ti -4.56 1.30 4.41; N 1.19 -3.48 5.53; Ir 5.44 -3.13 2.26; N 2.91 2.25 5.59; Ir -5.47 3.12 -2.28; Ir 0.00 -0.01 -6.71; Ti -1.27 0.34 6.78; Ti 4.19 3.35 4.41; Ti 1.76 -5.12 4.41; N -2.09 3.74 5.59; Ti 0.80 -1.82 6.76; Ti 1.65 1.08 6.78; Ti 5.41 -1.59 4.43; Ir -1.36 -2.33 -6.68; N -1.71 -4.30 5.53; Ir -5.46 4.71 -0.12; Ir -4.10 3.90 -4.48; Ir 1.38 -2.38 -6.69; Ir 2.70 -0.02 -6.72; Ir 1.32 2.37 -6.72; Ir -1.39 2.32 -6.72; Ir -5.48 1.55 -4.49; Ir -2.76 -0.01 -6.72; N 4.14 -2.77 5.57; N 5.03 0.11 5.57; Ti -0.45 3.24 6.78; Ti -2.13 -2.56 6.77; Ir 5.42 -3.15 -4.49; Ti 4.61 -4.45 4.40; Ti 3.74 -1.08 6.79; Ti -3.36 2.52 6.77; N -4.99 3.02 5.53; N 0.40 -0.13 8.03; Ir 6.76 -3.92 -2.27; Ir -6.83 3.99 2.08; Ir -4.14 2.32 -6.69; Ir 4.08 -2.38 -6.70; Ir -4.10 -2.34 -6.71; Ir -0.02 4.71 -6.72; Ti -0.02 -4.72 6.72; Ti 4.59 1.79 6.77; Ti 2.90 -3.98 6.77; N -2.53 -0.87 8.02; N -1.69 2.03 8.03; N -0.44 -3.04 7.99; N 1.23 2.76 8.03; Ir -2.72 4.66 -6.68; Ir -5.48 -0.02 -6.71; N 2.48 -2.29 8.00; N 3.33 0.60 8.02; Ir -6.83 3.92 -4.48; Ir 0.07 -1.59 -8.97; Ir -1.35 0.76 -9.03; Ir 1.34 0.81 -9.03; N 7.07 -2.10 5.57; N -4.61 1.31 8.00; Ir 8.11 -4.68 -0.08; Ti -0.85 -1.35 9.26; Ti -0.02 1.56 9.30; Ti 7.47 -3.82 4.41; Ti 2.08 -0.60 9.25; Ir -2.69 -1.54 -8.99; Ti 5.82 -3.28 6.79; Ir 2.72 -1.65 -8.98; Ti 6.68 -0.38 6.79; Ir -0.05 3.11 -9.03; N 4.17 3.49 7.99; N 1.65 -5.20 7.99; Ti -2.95 0.81 9.25; N 6.23 -5.00 5.60; N 5.41 -1.58 8.01; Ir -5.46 4.70 -6.65; Ir -6.87 2.34 -6.69; Ir -2.79 3.05 -8.97; Ir -4.17 0.79 -8.98; Ti 1.23 -3.51 9.24; Ti 2.91 2.29 9.26; N 4.56 -4.48 8.02; Ti 4.15 -2.78 9.23; Ti 5.01 0.11 9.23; N -1.24 0.31 10.49; Ir -1.37 5.42 -8.99; N 0.84 -1.84 10.43; Ir -5.46 -1.58 -9.02; N 1.66 1.13 10.49; Ir -5.53 3.16 -8.85; N -2.10 -2.58 10.42; Ti -5.03 3.01 9.24; N -0.49 3.23 10.49; Ir -4.09 5.41 -8.85; N 3.75 -1.07 10.45; N -3.39 2.51 10.43; Ti -0.93 -1.33 -11.17; Ti -0.02 1.56 -11.18; Ir -6.88 0.79 -8.99; Ti 2.05 -0.57 -11.16; Ti 3.31 -5.69 9.26; N -0.02 -4.72 10.40; N 2.87 -4.00 10.42; N 4.60 1.83 10.42; Ti -2.90 0.83 -11.16; Ir -8.19 4.75 -6.69; N 7.50 -3.77 8.01; Ti 7.92 -5.46 6.76; Ti 7.09 -2.08 9.23; Ti -2.07 3.79 -11.17; Ti -3.84 -2.09 -11.17; Ti 0.78 4.42 -11.16; Ti 6.24 -4.96 9.25; Ti 4.16 -2.73 -11.17; N 5.80 -3.28 10.45; N 6.69 -0.40 10.45; Ir -6.76 5.53 -8.85; Ti -4.91 2.96 -11.17; Ir -8.22 3.21 -8.97; Ti -5.83 0.08 -11.17; Ti -4.23 6.04 -11.17; Ti 9.18 -4.25 9.24; Ti -7.94 2.22 -11.17; N 7.92 -5.42 10.43; Ir -9.49 5.54 -8.98; Ti -7.24 5.09 -11.17"}, "run_times": ["relaxations with the learned potential PET-MAD, which propose the guest's sites, 3 runs (108 to 187 atoms): 158 to 299 s each on 16 vCPUs (AMD EPYC).", "r²SCAN relaxation, 4 runs (108 to 109 atoms): 135 to 554 s each on 8 vCPUs (AMD EPYC).", "r²SCAN single point, with a search for lower electronic states, in the DFT code, 7 runs (108 to 187 atoms): 302 to 5,409 s each on 16 vCPUs (AMD EPYC, Intel Xeon).", "r²SCAN single point, with a search for lower electronic states, in the DFT code, 2 runs (108 to 187 atoms): 43 to 132 s each on one H200.", "PBEsol stresses of the perfect crystal, for its lattice, in the DFT code (1 atoms): 5 s on 16 vCPUs (AMD EPYC).", "PBEsol single point, with a search for lower electronic states, in the DFT code (108 atoms): 134 s on 16 vCPUs (AMD EPYC).", "PBEsol single point, with a search for lower electronic states, in the DFT code, 3 runs (108 to 187 atoms): 21 to 77 s each on one H200.", "RPBE stresses of the perfect crystal, for its lattice, in the DFT code (1 atoms): 5 s on 16 vCPUs (AMD EPYC).", "RPBE single point, with a search for lower electronic states, in the DFT code (108 atoms): 177 s on 16 vCPUs (AMD EPYC).", "RPBE single point, with a search for lower electronic states, in the DFT code, 3 runs (108 to 187 atoms): 22 to 76 s each on one H200.", "r²SCAN relaxation, 2 runs (187 atoms): 16 to 57 s each on one H200.", "r²SCAN relaxation, 8 runs (187 atoms): 199 to 810 s each on 16 vCPUs (AMD EPYC, Intel Xeon).", "r²SCAN single point, with a search for lower electronic states, in the DFT code, in which at least one calculation stopped for want of memory: 153 s on 16 vCPUs (Intel Xeon).", "r²SCAN single point, with a search for lower electronic states, in the DFT code, 5 runs (187 to 188 atoms): 129 to 469 s each on one H100.", "PBEsol single point, with a search for lower electronic states, in the DFT code, 3 runs (187 to 188 atoms): 41 to 114 s each on one H100.", "RPBE single point, with a search for lower electronic states, in the DFT code, 3 runs (187 to 188 atoms): 49 to 127 s each on one H100.", "r²SCAN relaxation, 5 runs (187 to 188 atoms): 49 to 83 s each on one H100."]}